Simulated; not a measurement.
{"formula": "C3H4CuN3S", "space_group": "P2_1/c", "property": "phonon spectrum", "method": {"name": "harmonic phonons by finite displacements in r²SCAN+rVV10", "program": "The DFT code for the forces and phonopy 4.13 for the interpolation, with our own scripts for the force constants and sums", "known_error": "In our tests of r²SCAN on insulators without moments, the highest optical frequency at Γ, without any longitudinal shift, was typically 1.3% from the measured one (91 crystals) and the entropy at 298 K 1.2% (62), with nine in ten within about 6 and 4%, but one soft polar mode was 30% too low."}, "notes": ["The force constants are from frozen waves at 8 distinct wavevectors, on a superlattice that is at least 10 Å across.", "The LO–TO splitting is from Born charges and ε∞ found by perturbation theory with r²SCAN.", "The sums over the modes are given whether or not the crystal survives to each temperature, and leave out anharmonicity and thermal expansion.", "An instability between the calculated wavevectors could be missed, as could a weak one to a uniform strain.", "The Debye temperature is that of a Debye spectrum with the same mean frequency, and can lie far from the usual one, which rests on the sound waves.", "The dispersion's lines are in the reciprocal axes of the conventional cell, and run from Γ up to the wave that doubles the primitive cell. A point with * is interpolated, which is least sure for the lowest branches, and can make a real mode imaginary. At ζ = 0 the longitudinal modes have their shift for that direction. Only the lowest and the highest modes are listed, and … stands for the rest.", "Wavevectors q are in the reciprocal axes of the conventional cell.", "The remaining notes are on the crystal's structure and ground state.", "r²SCAN+rVV10 puts Cu's and Ag's filled d levels too high, so such a compound's gap is typically 0.6 to 1.1 eV too narrow, and can close."], "caution": "Some of these results are doubtful; see the notes after them.", "values": {"has_imaginary_modes": false, "highest_frequency_cm-1": 3259, "optical_frequencies_at_gamma_cm-1": [52, 65, 70, 73, 92, 93, 95, 103, 109, 115, 117, 124, 145, 154, 159, 159, 162, 170, 173, 176, 178, 186, 190, 191, 192, 202, 213, 215, 216, 219, 224, 227, 232, 235, 236, 242, 243, 257, 266, 269, 281, 298, 301, 302, 303, 311, 317, 319, 327, 447, 448, 449, 456, 516, 516, 516, 524, 653, 655, 655, 657, 687, 688, 688, 688, 712, 713, 720, 722, 811, 811, 814, 815, 983, 983, 992, 992, 1011, 1012, 1012, 1013, 1069, 1076, 1077, 1084, 1131, 1137, 1142, 1149, 1166, 1168, 1168, 1170, 1213, 1213, 1214, 1215, 1325, 1328, 1329, 1332, 1353, 1355, 1356, 1358, 1407, 1408, 1409, 1412, 1433, 1436, 1440, 1443, 1449, 1455, 1467, 1473, 1492, 1498, 1498, 1501, 1545, 1546, 1548, 1549, 3031, 3031, 3034, 3034, 3118, 3118, 3119, 3120, 3164, 3164, 3165, 3165, 3259, 3259, 3259, 3259], "frequencies_at_zone_boundary_cm-1": {"q = (0, 0, 1/2)": [30, 30, 44, 44, 66, 66, 76, 76, 90, 90, 109, 109, 113, 113, 138, 138, 151, 151, 160, 160, 174, 174, 185, 185, 186, 186, 194, 194, 206, 206, 217, 217, 224, 224, 227, 227, 234, 234, 243, 243, 260, 260, 277, 277, 300, 300, 303, 303, 312, 312, 324, 324, 448, 448, 452, 452, 516, 516, 520, 520, 654, 654, 657, 657, 688, 688, 689, 689, 713, 713, 721, 721, 811, 811, 814, 814, 983, 983, 992, 992, 1012, 1012, 1012, 1012, 1072, 1072, 1082, 1082, 1133, 1133, 1146, 1146, 1167, 1167, 1169, 1169, 1213, 1213, 1214, 1214, 1326, 1326, 1332, 1332, 1356, 1356, 1357, 1357, 1407, 1407, 1412, 1412, 1434, 1434, 1443, 1443, 1452, 1452, 1470, 1470, 1495, 1495, 1501, 1501, 1546, 1546, 1549, 1549, 3031, 3031, 3034, 3034, 3118, 3118, 3119, 3119, 3164, 3164, 3165, 3165, 3259, 3259, 3259, 3259], "q = (1/2, 0, 1/2)": [36, 36, 44, 44, 59, 59, 74, 74, 100, 100, 104, 104, 114, 114, 133, 133, 155, 155, 165, 165, 171, 171, 182, 182, 190, 190, 194, 194, 205, 205, 215, 215, 222, 222, 227, 227, 233, 233, 242, 242, 262, 262, 276, 276, 297, 297, 306, 306, 314, 314, 322, 322, 447, 447, 453, 453, 516, 516, 520, 520, 653, 653, 657, 657, 687, 687, 689, 689, 715, 715, 720, 720, 812, 812, 814, 814, 984, 984, 992, 992, 1011, 1011, 1013, 1013, 1071, 1071, 1082, 1082, 1133, 1133, 1146, 1146, 1167, 1167, 1170, 1170, 1214, 1214, 1214, 1214, 1327, 1327, 1331, 1331, 1355, 1355, 1358, 1358, 1407, 1407, 1412, 1412, 1437, 1437, 1439, 1439, 1452, 1452, 1470, 1470, 1494, 1494, 1500, 1500, 1547, 1547, 1548, 1548, 3031, 3031, 3034, 3034, 3118, 3118, 3119, 3119, 3164, 3164, 3165, 3165, 3259, 3259, 3259, 3259], "q = (1/2, 0, 0)": [36, 39, 44, 58, 59, 61, 69, 83, 87, 96, 105, 105, 111, 117, 120, 142, 153, 162, 162, 164, 176, 177, 177, 184, 190, 192, 193, 193, 202, 210, 211, 216, 218, 223, 224, 230, 232, 235, 241, 243, 262, 266, 268, 281, 296, 298, 302, 309, 313, 317, 321, 323, 447, 448, 448, 456, 514, 518, 519, 521, 652, 655, 656, 658, 687, 688, 689, 689, 714, 717, 718, 721, 811, 814, 814, 814, 984, 985, 992, 992, 1011, 1011, 1012, 1014, 1069, 1076, 1076, 1084, 1132, 1137, 1142, 1149, 1165, 1169, 1170, 1171, 1214, 1214, 1214, 1214, 1326, 1327, 1331, 1331, 1353, 1356, 1356, 1359, 1407, 1408, 1409, 1413, 1436, 1436, 1439, 1439, 1449, 1455, 1467, 1473, 1492, 1497, 1498, 1501, 1546, 1548, 1548, 1548, 3030, 3032, 3034, 3034, 3118, 3118, 3119, 3120, 3164, 3164, 3165, 3165, 3259, 3259, 3259, 3259], "q = (0, 1/2, 0)": [50, 50, 66, 66, 77, 77, 79, 79, 103, 103, 116, 116, 129, 129, 134, 134, 145, 145, 155, 155, 160, 160, 170, 170, 186, 186, 193, 193, 199, 199, 212, 212, 214, 214, 218, 218, 246, 246, 251, 251, 262, 262, 267, 267, 308, 308, 311, 311, 312, 312, 318, 318, 448, 448, 452, 452, 516, 516, 520, 520, 653, 653, 657, 657, 688, 688, 688, 688, 715, 715, 721, 721, 813, 813, 813, 813, 984, 984, 991, 991, 1010, 1010, 1012, 1012, 1077, 1077, 1079, 1079, 1137, 1137, 1140, 1140, 1165, 1165, 1171, 1171, 1214, 1214, 1214, 1214, 1330, 1330, 1332, 1332, 1354, 1354, 1356, 1356, 1413, 1413, 1417, 1417, 1434, 1434, 1434, 1434, 1462, 1462, 1469, 1469, 1494, 1494, 1498, 1498, 1547, 1547, 1550, 1550, 3032, 3032, 3032, 3032, 3119, 3119, 3119, 3119, 3164, 3164, 3165, 3165, 3259, 3259, 3259, 3259], "q = (1/2, 1/2, 1/2)": [53, 53, 74, 74, 74, 74, 82, 82, 95, 95, 119, 119, 132, 132, 134, 134, 145, 145, 150, 150, 162, 162, 170, 170, 183, 183, 194, 194, 203, 203, 206, 206, 212, 212, 224, 224, 246, 246, 249, 249, 264, 264, 267, 267, 309, 309, 310, 310, 316, 316, 316, 316, 448, 448, 451, 451, 517, 517, 519, 519, 654, 654, 656, 656, 688, 688, 689, 689, 715, 715, 721, 721, 813, 813, 813, 813, 983, 983, 992, 992, 1011, 1011, 1011, 1011, 1078, 1078, 1079, 1079, 1137, 1137, 1140, 1140, 1166, 1166, 1170, 1170, 1213, 1213, 1214, 1214, 1329, 1329, 1333, 1333, 1355, 1355, 1355, 1355, 1414, 1414, 1415, 1415, 1432, 1432, 1436, 1436, 1463, 1463, 1469, 1469, 1494, 1494, 1498, 1498, 1547, 1547, 1549, 1549, 3032, 3032, 3032, 3032, 3119, 3119, 3119, 3119, 3164, 3164, 3165, 3165, 3259, 3259, 3259, 3259], "q = (0, 1/2, 1/2)": [56, 56, 67, 67, 69, 69, 80, 80, 97, 97, 119, 119, 134, 134, 135, 135, 142, 142, 156, 156, 161, 161, 169, 169, 186, 186, 194, 194, 200, 200, 207, 207, 214, 214, 219, 219, 245, 245, 252, 252, 263, 263, 265, 265, 308, 308, 310, 310, 313, 313, 318, 318, 448, 448, 452, 452, 516, 516, 520, 520, 653, 653, 656, 656, 688, 688, 688, 688, 715, 715, 721, 721, 813, 813, 813, 813, 984, 984, 991, 991, 1011, 1011, 1011, 1011, 1077, 1077, 1079, 1079, 1137, 1137, 1140, 1140, 1168, 1168, 1168, 1168, 1214, 1214, 1214, 1214, 1330, 1330, 1332, 1332, 1354, 1354, 1356, 1356, 1414, 1414, 1416, 1416, 1434, 1434, 1434, 1434, 1462, 1462, 1469, 1469, 1494, 1494, 1498, 1498, 1547, 1547, 1550, 1550, 3032, 3032, 3033, 3033, 3119, 3119, 3119, 3119, 3164, 3164, 3164, 3164, 3259, 3259, 3259, 3259], "q = (1/2, 1/2, 0)": [58, 58, 61, 61, 78, 78, 82, 82, 103, 103, 115, 115, 128, 128, 135, 135, 147, 147, 151, 151, 159, 159, 171, 171, 180, 180, 192, 192, 202, 202, 212, 212, 215, 215, 220, 220, 245, 245, 251, 251, 262, 262, 269, 269, 309, 309, 311, 311, 315, 315, 315, 315, 447, 447, 452, 452, 517, 517, 519, 519, 654, 654, 656, 656, 688, 688, 689, 689, 716, 716, 721, 721, 813, 813, 813, 813, 983, 983, 992, 992, 1010, 1010, 1011, 1011, 1077, 1077, 1079, 1079, 1137, 1137, 1140, 1140, 1165, 1165, 1171, 1171, 1213, 1213, 1214, 1214, 1328, 1328, 1333, 1333, 1354, 1354, 1356, 1356, 1413, 1413, 1416, 1416, 1432, 1432, 1436, 1436, 1463, 1463, 1468, 1468, 1494, 1494, 1498, 1498, 1547, 1547, 1549, 1549, 3032, 3032, 3033, 3033, 3119, 3119, 3119, 3119, 3164, 3164, 3164, 3164, 3259, 3259, 3259, 3259]}, "dispersion_cm-1": {"(ζ, 0, 0)": {"ζ = 0": [0, 0, 0, 52, 65, 70, 73, 92, 93, 95, 103, 110, 115, 117, 124, 145, 155, "…", 3165, 3165, 3259, 3259, 3259, 3259], "ζ = 1/4*": [24, 26, 33, 57, 58, 66, 72, 87, 91, 95, 105, 107, 113, 118, 121, "…", 3165, 3259, 3259, 3259, 3259], "ζ = 1/2": [36, 39, 44, 59, 59, 61, 69, 83, 87, 96, 105, 105, 111, 117, 120, "…", 3164, 3165, 3165, 3259, 3259, 3259, 3259]}, "(0, ζ, 0)": {"ζ = 0": [0, 0, 0, 52, 65, 70, 74, 93, 93, 95, 103, 109, 115, 117, 124, 145, 154, 159, "…", 3165, 3165, 3259, 3259, 3259, 3259], "ζ = 1/4*": [34, 46, 55, 57, 60, 66, 79, 89, 91, 107, 110, 111, 114, 126, 131, "…", 3165, 3259, 3259, 3259, 3259], "ζ = 1/2": [50, 50, 66, 66, 77, 77, 79, 79, 103, 103, 116, 116, 129, 129, 134, 134, 145, 145, 155, 155, 160, 160, 170, 170, 186, 186, 193, 193, 199, 199, "…", 3119, 3119, 3164, 3164, 3165, 3165, 3259, 3259, 3259, 3259]}, "(0, 0, ζ)": {"ζ = 0": [0, 0, 0, 52, 65, 70, 73, 92, 93, 95, 103, 109, 115, 117, 124, 145, 157, "…", 3165, 3165, 3259, 3259, 3259, 3259], "ζ = 1/4*": [18, 19, 35, 49, 57, 74, 75, 85, 91, 93, 105, 111, 113, 114, 131, "…", 3165, 3165, 3259, 3259, 3259, 3259], "ζ = 1/2": [30, 30, 43, 43, 66, 66, 76, 76, 90, 90, 109, 109, 113, 113, 138, 138, 151, 151, 160, 160, 174, 174, 185, 185, 186, 186, 194, 194, 206, 206, "…", 3119, 3119, 3164, 3164, 3165, 3165, 3259, 3259, 3259, 3259]}}, "density_of_states": {"bin_width_cm-1": 200, "percent_of_modes": [20, 16, 6, 8, 6, 11, 8, 14, 0, 0, 0, 0, 0, 0, 0, 8, 3]}, "mean_frequency_cm-1": 986, "mean_frequency_by_element_cm-1": {"Cu": 126, "C": 844, "N": 751, "H": 1657, "S": 290}, "debye_temperature_of_the_mean_frequency_K": 1891, "widest_gap_cm-1": 1480, "branch_groups": [{"branches": 44, "range_cm-1": [0, 281], "kinetic_energy_percent": {"Cu": 27, "N": 22, "C": 22, "S": 15, "H": 14}}, {"branches": 8, "range_cm-1": [296, 327], "kinetic_energy_percent": {"S": 32, "C": 28, "N": 24, "H": 12}}, {"branches": 4, "range_cm-1": [446, 457], "kinetic_energy_percent": {"N": 44, "C": 28, "S": 15, "H": 14}}, {"branches": 4, "range_cm-1": [514, 524], "kinetic_energy_percent": {"S": 54, "N": 23, "C": 17}}, {"branches": 4, "range_cm-1": [652, 658], "kinetic_energy_percent": {"N": 48, "C": 36, "H": 16}}, {"branches": 4, "range_cm-1": [687, 689], "kinetic_energy_percent": {"N": 51, "C": 49}}, {"branches": 4, "range_cm-1": [712, 723], "kinetic_energy_percent": {"C": 57, "N": 29, "H": 11}}, {"branches": 4, "range_cm-1": [811, 815], "kinetic_energy_percent": {"H": 72, "C": 25}}, {"branches": 2, "range_cm-1": [983, 985], "kinetic_energy_percent": {"N": 67, "C": 25}}, {"branches": 2, "range_cm-1": [991, 993], "kinetic_energy_percent": {"N": 65, "C": 27}}, {"branches": 4, "range_cm-1": [1010, 1014], "kinetic_energy_percent": {"N": 85}}, {"branches": 4, "range_cm-1": [1069, 1085], "kinetic_energy_percent": {"H": 57, "C": 35}}, {"branches": 4, "range_cm-1": [1131, 1149], "kinetic_energy_percent": {"H": 74, "C": 19}}, {"branches": 4, "range_cm-1": [1164, 1172], "kinetic_energy_percent": {"C": 59, "N": 23, "H": 16}}, {"branches": 4, "range_cm-1": [1213, 1215], "kinetic_energy_percent": {"H": 56, "N": 29, "C": 15}}, {"branches": 4, "range_cm-1": [1325, 1333], "kinetic_energy_percent": {"C": 50, "N": 44}}, {"branches": 4, "range_cm-1": [1353, 1359], "kinetic_energy_percent": {"N": 47, "C": 39, "H": 14}}, {"branches": 4, "range_cm-1": [1407, 1417], "kinetic_energy_percent": {"H": 50, "C": 32, "N": 18}}, {"branches": 8, "range_cm-1": [1432, 1473], "kinetic_energy_percent": {"H": 68, "N": 19, "C": 13}}, {"branches": 4, "range_cm-1": [1492, 1501], "kinetic_energy_percent": {"H": 86}}, {"branches": 4, "range_cm-1": [1545, 1550], "kinetic_energy_percent": {"C": 52, "N": 32, "H": 16}}, {"branches": 4, "range_cm-1": [3030, 3034], "kinetic_energy_percent": {"H": 97}}, {"branches": 4, "range_cm-1": [3118, 3120], "kinetic_energy_percent": {"H": 91}}, {"branches": 4, "range_cm-1": [3164, 3165], "kinetic_energy_percent": {"H": 91}}, {"branches": 4, "range_cm-1": [3259, 3259], "kinetic_energy_percent": {"H": 91}}], "zero_point_energy_meV_per_atom": 183.3, "vibrational_free_energy_meV_per_atom": {"50 K": 183, "100 K": 182, "200 K": 175, "298 K": 165, "600 K": 110, "1000 K": -3}, "vibrational_entropy_J_per_K_mol_atoms": {"50 K": 1.2, "100 K": 3.7, "200 K": 8.5, "298 K": 12.5, "600 K": 22.2, "1000 K": 31.7}, "isochoric_heat_capacity_J_per_K_mol_atoms": {"50 K": 2.2, "100 K": 5.2, "200 K": 8.7, "298 K": 11.2, "600 K": 16.7, "1000 K": 20.3}, "isochoric_specific_heat_at_298_K_J_per_g_K": 0.755, "mean_on_site_force_constant_N_per_m": {"Cu": 75, "C": 804, "N": 653, "H": 231, "S": 217}, "rms_displacement_along_one_axis_at_298_K_Å": {"Cu": 0.135, "C": 0.126, "N": 0.119, "H": 0.214, "S": 0.119}, "rms_displacement_along_one_axis_at_0_K_Å": {"Cu": 0.053, "C": 0.064, "N": 0.06, "H": 0.148, "S": 0.054}, "rms_displacement_by_axis_at_298_K_Å": {"Cu": {"a": 0.133, "b": 0.136, "c": 0.119}, "C": {"a": 0.122, "b": 0.131, "c": 0.116}, "N": {"a": 0.119, "b": 0.123, "c": 0.106}, "H": {"a": 0.202, "b": 0.217, "c": 0.212}, "S": {"a": 0.127, "b": 0.118, "c": 0.102}}}, "structure": {"cell": {"a": 8.563, "b": 5.004, "c": 12.03, "beta": 114.37}, "sites": [["Cu", "4e", 0.0071, -0.0006, 0.342], ["C", "4e", 0.1982, 0.0067, 0.1518], ["C", "4e", 0.2586, 0.1059, 0.9976], ["C", "4e", 0.4225, 0.7205, 0.1227], ["N", "4e", 0.1089, 0.2234, 0.0971], ["N", "4e", 0.1465, 0.218, 0.4983], ["N", "4e", 0.2966, 0.5678, 0.5912], ["H", "4e", 0.311, 0.0941, 0.9302], ["H", "4e", 0.3858, 0.5639, 0.1697], ["H", "4e", 0.424, 0.6402, 0.039], ["H", "4e", 0.4506, 0.2037, 0.8182], ["S", "4e", 0.1903, 0.6735, 0.772]], "relaxed_in": "r²SCAN+rVV10", "starting_structure": "a measured one from the Crystallography Open Database"}, "ground_state": {"method": "r²SCAN+rVV10", "program": "dft", "energy_above_hull_meV_per_atom": 212, "magnetic_order": "none"}, "notes_on_the_results": {"notes": ["The optical frequencies at Γ are without the shift of the longitudinal modes, which takes none above the highest.", "The zone's boundary is listed only where a wave doubles the cell. The softest mode there has 45% of its kinetic energy on Cu, 18% on N, 18% on S and 16% on C.", "The displacements are rough, since they rest on long waves that slide layers, chains or molecules past one another.", "The remaining notes are on the crystal's structure and ground state.", "Its volume ends 6% smaller than in the measured structure from which it began. The calculation leaves out thermal and zero-point expansion."]}, "run_times": {"this_property": ["r²SCAN+rVV10 single point, 329 runs: from 21 s (48 atoms, 64 k-points) to 4.1 min (96 atoms, 32 k-points) on 16 vCPUs (Intel Xeon), summing to 5.4 h.", "r²SCAN DFPT permittivity and Born charges with their ground state (48 atoms, 36 k-points, further k-points of its own for the field's response): 44 s on 16 vCPUs (Intel Xeon).", "phonopy, phonon spectrum and thermal properties from given force constants (48 atoms): 26 s on 4 vCPUs (AMD EPYC).", "phonopy, phonon density of states from given force constants (48 atoms): 9 s on 4 vCPUs (AMD EPYC).", "phonopy, phonon dispersion from given force constants (48 atoms): 3 s on 4 vCPUs (AMD EPYC).", "Together these used 87 vCPU-hours."]}}